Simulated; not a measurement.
{"film": "amorphous In–Ga–Zn oxide (In:Ga:Zn = 3:1:2)", "defect": "one H in an oxygen vacancy", "series": "Single H atoms in oxygen vacancies in amorphous In–Ga–Zn oxide (In:Ga:Zn = 3:1:2), from site to site", "method": "Plane-wave PAW DFT in our DFT code, at the one k-point (¼, ¼, ¼) and at the film's own fixed lattice. r²SCAN found the structures, with the middle of a smooth cutoff at 330 eV in the searches and then at 540 eV. HSE06, DD-PBE0 and HISS are single points at those structures, at 510 eV. DD-PBE0 has 1/ε∞ = 0.26 of exact exchange, by the film's calculated ε∞, and HISS is a double range-separated hybrid. An even number of electrons was relaxed without spin, and then tested for a lower magnetic state in r²SCAN, but in the hybrids only at saddles with a narrow gap. \"HSE06, relaxed\" is no single point, but has each structure converged again in HSE06. At each charge DFT relaxed starting structures about the site, and for a full shell that stayed there a learned potential proposed more. The lowest form at the site was taken, which needn't be the lowest in the cell. Where hops were searched, it then settled, step by step, into any lower minimum that it reaches with its electrons kept, either over less than 0.2 eV or, if that minimum is no hop away, by a way no higher than its lowest hop. Values are for the settled form unless they say otherwise. Only forms with the H on metal were searched, and a hydroxyl beside trapped electrons may lie lower. Further electrons count as the defect's if a metal within 4.2 Å of the H has a good share of them, so their trap may be a new bond beside it. Some starts at −1 moved metals or an O by 1 to 3 Å to make room for one, and how fast such a form arises is unknown. The learned potential followed up only the first round of those starts, and only where that gave a new or lower form. A formation energy has the Fermi level at the conduction edge, counts O from ½O₂ and H from ½H₂ at rest, and has Kumagai and Oba's correction for a charge's images. A level (q/q′) is the Fermi level at which those charges tie. Levels are counted from the same method's conduction edge in the perfect cell, with its atoms at rest, so a negative one is in the gap and a positive one in the band. That edge is at Γ, from a 2×2×2 mesh. Electrons that spread over more than a quarter of the atoms are the band's, and give no value. Atoms' shares and charges, lengths and harmonic wavenumbers are r²SCAN's. A free energy adds the ideal gas and three modes for each atom that comes or goes, and no other change in the film's vibrations or edges. To see whether the glass itself had relaxed, each full shell's form was undone, with any missing O put back in the best of up to 25 holes. A form one hop away wasn't, and may include such a gain. It's the end of one of the lowest few hops, and others may end lower. In, Ga and Zn count as bonded to O within 2.65, 2.35 and 2.5 Å, and to H within 2.45, 2.2 and 2.25. A bond to O is broken or made if it passes that by 0.15 Å on both sides. Coordinates are in Å from the O, the vacant site, the H or the middle of two H.", "film's_making": "The film is modelled by 7 cubic, periodic and stoichiometric cells of 168 atoms, with no surface and no hydrogen of their own. A learned potential cooled each from a melt, at 10 K/ps from 1,900 to 700 K, at no pressure. 1 more of this film's cells was dropped for beginning to crystallise. r²SCAN relaxed the cells to zero pressure, though a cube keeps a shear stress of about 1 GPa, and aged them: it put a vacancy (neutral, and +2) or a proton at each O, or a hydride beside each metal atom, relaxed, undid that and relaxed again, and kept any form that was over 0.04 eV lower with no O–O or metal–metal bond. A wider search can still find lower ones. A sputtered or ALD film isn't made so, and its structure may differ.", "known_errors": "At 34 sites r²SCAN's search was repeated with twice the effort and another seed. Of their 60 forms, 49 kept their energy within 0.05 eV. Seven came out lower, by up to 0.4 eV (about 30% of r²SCAN's gap), and four higher, by up to 0.75. Forms in five compositions were relaxed again in cells eight times as large, in r²SCAN at the lower cutoff and with no new search. Some bare vacancies then gave their electrons to the band, and fell by 0.4 to 1.5 eV (30% of r²SCAN's gap or more), so the small cell can hold forms that a film wouldn't. They were all three neutral ones whose filled level lay within 0.3 eV of the conduction edge, three of 13 from there to 0.7, and seven of nine at +1 within 0.6, but none of 13 deeper forms. With electrons kept at the defect, 39 levels moved by 0.05 eV (root mean square; 4% of that gap), and 81 formation energies by 0.06, but 20 others, in which more than five atoms move over 0.5 Å, by 0.18 (15%). At the same structures, 16 r²SCAN levels differed in VASP by 0.04 eV, and 40 formation energies by 0.07 (root mean squares; 3 and 5% of the gap). From each method's conduction edge, 29 levels lay on average 0.57 eV higher in r²SCAN than in the RPA with G₀W₀'s edge, and 0.40 higher in HSE06 (19 and 14% of G₀W₀'s gap). DD-PBE0's and HISS's differed from the RPA's by 2 and 5% of it (root mean squares), though their gaps are 17% wider. Those tests were made before starts that rearrange the film were added at −1. With about twice the starts, that form's energy then stayed within 0.05 eV at 11 of 16 sites, fell at two, by up to 0.7 eV (about half of r²SCAN's gap), and rose at three, by up to 0.5. In cells eight times as large, 20 forms with two electrons trapped beside one H were relaxed again too. Five of the nine whose filled level lay over r²SCAN's conduction edge or within 0.3 eV of it gave them to the band, but none of 11 deeper ones. With their electrons kept, their levels moved by 0.05 eV (root mean square; 3% of r²SCAN's gap). ", "lab_check": "We found no measured thermodynamic level or formation energy of this defect in an amorphous film, so those and their trends with composition are unchecked. In crystalline ZnO, r²SCAN makes H on an O site a shallow donor, as is observed. Five of hydrogen's harmonic wavenumbers in crystalline ZnO and In₂O₃ were 5.3% from measured ones in r²SCAN (root mean square, with the stretches' anharmonicity taken out), which just misses our bar of 5%. This defect's two were 8% low and 5% high. HSE06's gap of amorphous InGaZnO₄ is 21% under measured ones, and DD-PBE0's and HISS's are 8 to 9% over.", "cell": {"atoms": "In36 Ga12 Zn24 O96", "side_Å": 12.93, "film's_density_g/cm³": 6.19}, "site": "cell 4, site 139 (InGaZn2), an O that was chosen at random, apart from its cell's others", "that_O_in_the_perfect_film": {"its_metals_(and_how_many_O_each_has)": "Ga at 1.85 Å (4 O), Zn at 2.02 Å (4 O), Zn at 2.05 Å (4 O), In at 2.11 Å (5 O)", "Bader_charge_e": -1.3, "electron's_potential_energy_over_the_mean_at_O_eV": -0.31, "atoms_within_3.5_Å_xyz": "O 0.00 0.00 0.00; Ga 1.29 0.20 -1.31; Zn -1.84 -0.67 -0.51; Zn 0.13 1.90 0.77; In 0.77 -0.78 1.80; O 0.04 1.07 2.55; O 0.58 -1.08 -2.49; O 0.33 -2.67 0.96; O 0.68 1.72 -2.19; O 1.92 2.14 0.08; O -2.67 0.22 1.15; Zn -1.28 2.01 -1.86; O -2.02 0.24 -2.30; O -1.33 2.77 -0.07; O 2.68 0.09 1.83; O 3.04 -0.37 -1.26"}, "cell's_gap_eV": {"r²SCAN": 1.07, "HSE06": 2.15, "DD-PBE0": 2.94, "HISS": 3.04, "HSE06, relaxed": 2.22}, "calculated_static_permittivity_in_the_correction": 13.9, "charges": [{"charge": "+1", "starting_structures": "28", "hydrogen_is": "H on metal", "hydrogen": [{"nearest_O_Å": 2.55, "its_metals": "Ga at 1.59 Å (3 O), In at 2.03 Å (4 O)", "Bader_charge_e": -0.42}], "from_the_chosen_site_Å": 0.33, "film's_change": {"furthest_move": "O by 2.01 Å", "move_over_0.5_Å": "5 O, 3 Zn, 2 In and 1 Ga", "bonds_broken": "3 In–O, 2 Ga–O and 1 Zn–O", "bonds_made": "2 In–O and 4 Zn–O"}, "atoms_within_3.5_Å_xyz": "H 0.00 0.00 0.00; Ga 1.20 0.75 -0.71; In 0.46 -0.57 1.89; O -0.10 -2.33 1.02; O 1.67 2.22 0.37; O 0.53 1.84 -2.06; O -0.22 1.25 2.59; O -0.11 -1.39 -2.54; O 2.53 -0.30 -1.38; Zn 0.09 2.74 1.34; O 2.45 0.17 1.84; Zn -3.09 -0.36 -0.63; O -2.93 0.54 1.14; Zn -1.39 2.37 -1.76; O -2.36 0.62 -2.19; O -1.33 3.12 0.01", "H's_wavenumbers_cm⁻¹": [1808, 964, 615], "formation_energy_eV": {"r²SCAN": 2.9, "HSE06": 2.93, "DD-PBE0": 3.29, "HISS": 3.68, "HSE06, relaxed": 2.94}, "of_which_the_images'_correction_in_r²SCAN_eV": 0.09, "a_lower_form_one_hop_away": {"hop": "from H on metal to a hydroxyl", "barrier_in_r²SCAN_eV": 0.91, "formation_energy_eV": {"r²SCAN": 2.21, "HSE06": 2.22, "DD-PBE0": 2.59, "HISS": 3.07, "HSE06, relaxed": 2.26}}, "to_add_for_a_free_energy_eV": {"note": "Those two gases can't be in equilibrium together. In H₂, water sets a far lower potential for O, which wasn't calculated."}}, {"charge": "0", "starting_structures": "4, of which 2 gave electrons to the conduction band", "hydrogen_is": "H on metal", "hydrogen": [{"nearest_O_Å": 2.372, "its_metals": "In at 1.79 Å (4 O), Zn at 2.12 Å (4 O)", "Bader_charge_e": -0.4}], "trapped_electrons": {"of_the_highest_filled_level": "Ga with 4 O has 27% (and gains 0.45 e), In with 4 O has 12% (and gains 0.36 e)", "closest_of_those_metals": "Ga–In at 2.97 Å, against 3.30 in the perfect film"}, "from_the_chosen_site_Å": 2.73, "film's_change": {"furthest_move": "Zn by 1.00 Å", "move_over_0.5_Å": "2 Zn and 1 In", "bonds_broken": "1 In–O and 1 Zn–O", "bonds_made": "1 In–O, 1 Ga–O and 2 Zn–O"}, "trapped_electrons'_Kohn–Sham_level_eV": {"r²SCAN": -0.18, "HSE06": -0.75, "DD-PBE0": -1.49, "HISS": -1.38, "HSE06, relaxed": -0.72}, "formation_energy_eV": {"r²SCAN": 4.94, "HSE06": 4.94, "DD-PBE0": 4.97, "HISS": 5.47, "HSE06, relaxed": 4.93}}, {"charge": "−1", "starting_structures": "63, of which 51 gave electrons to the conduction band, 3 trapped their charge elsewhere in the film and 4 went to another place or bonding", "hydrogen_is": "H on metal", "hydrogen": [{"nearest_O_Å": 2.49, "its_metals": "In at 1.83 Å (4 O), Zn at 1.99 Å (4 O)", "Bader_charge_e": -0.45}], "trapped_electrons": {"of_the_highest_filled_level": "Ga with 3 O has 23% (and gains 0.73 e), In with 4 O has 13% (and gains 0.52 e)", "closest_of_those_metals": "Ga–In at 2.63 Å, against 3.30 in the perfect film"}, "from_the_chosen_site_Å": 2.81, "film's_change": {"furthest_move": "Zn by 0.99 Å", "move_over_0.5_Å": "2 Zn and 1 In", "bonds_broken": "1 In–O", "bonds_made": "1 In–O, 1 Ga–O and 1 Zn–O"}, "atoms_within_3.5_Å_xyz": "H 0.00 0.00 0.00; In 1.53 0.33 -0.95; Zn -0.85 1.77 0.30; O -2.01 -1.41 0.41; O 0.97 2.34 0.00; Ga -1.56 -0.75 2.07; O -1.94 1.31 -1.38; O -1.35 1.10 2.13; O 2.58 -0.92 0.64; O 1.23 -1.89 -1.75; O 0.15 -1.45 2.74; In -0.68 -2.63 -1.55; In 2.09 -0.62 2.62", "H's_wavenumbers_cm⁻¹": [1439, 863, 598], "trapped_electrons'_Kohn–Sham_level_eV": {"r²SCAN": -0.14, "HSE06": -0.73, "DD-PBE0": -1.46, "HISS": -1.28, "HSE06, relaxed": -0.87}, "formation_energy_eV": {"r²SCAN": 5.09, "HSE06": 4.85, "DD-PBE0": 4.54, "HISS": 5.01, "HSE06, relaxed": 4.76}, "of_which_the_images'_correction_in_r²SCAN_eV": 0.11, "to_add_for_a_free_energy_eV": {"for its H, against 0.05 bar of H₂": {"100 °C": 0.29}, "note": "Those two gases can't be in equilibrium together. In H₂, water sets a far lower potential for O, which wasn't calculated."}}], "level_(+1/−1)_from_the_conduction_edge_eV": {"r²SCAN": 1.09, "HSE06": 0.96, "DD-PBE0": 0.62, "HISS": 0.67, "HSE06, relaxed": 0.91}, "that_level_with_the_lower_forms_one_hop_away_eV": {"r²SCAN": 1.44, "HSE06": 1.32, "DD-PBE0": 0.98, "HISS": 0.97, "HSE06, relaxed": 1.25}, "stable_charge_at_the_conduction_edge,_before_any_hop": {"r²SCAN": "+1", "HSE06": "+1", "DD-PBE0": "+1", "HISS": "+1", "HSE06, relaxed": "+1"}, "those_methods_agree_on_it": true, "formation_energy_of_this_site's_vacancy_with_no_H,_before_any_settling_elsewhere,_by_charge_eV": {"+2": {"r²SCAN": 2.56, "HSE06": 2.51, "DD-PBE0": 3.2, "HISS": 3.34, "HSE06, relaxed": 2.62}, "0": {"r²SCAN": 3.35, "HSE06": 3.11, "DD-PBE0": 3.14, "HISS": 3.46, "HSE06, relaxed": 3.1}}, "energy_of_filling_it_from_H₂,_for_each_H,_with_electrons_at_the_conduction_edge_eV": {"from charge 0 to +1": {"r²SCAN": -0.45, "HSE06": -0.18, "DD-PBE0": 0.16, "HISS": 0.22, "HSE06, relaxed": -0.16}, "from charge +2 to +1": {"r²SCAN": 0.34, "HSE06": 0.42, "DD-PBE0": 0.1, "HISS": 0.34, "HSE06, relaxed": 0.32}}, "notes": ["At charge +1, the film doesn't go back once the defect is undone, but in r²SCAN stays 0.32 eV over where it began.", "At charge 0, in r²SCAN, the highest filled level lies over the conduction edge or within 0.6 eV of it, so in a larger cell the band may take its electrons.", "At charge −1, in r²SCAN, the highest filled level lies over the conduction edge or within 0.3 eV of it, so in a larger cell the band may take its electrons.", "At charge −1, a start whose charge was trapped further off, and so doesn't count as this defect's, lay 0.3 eV lower in the search."], "note_on_the_runs": "A run of rough relaxations has up to four, with the time of all and the steps of the longest.", "run_times": ["rough r²SCAN relaxations of a search, in our DFT code, 22 runs (168 atoms): 65 to 760 s each on 8 vCPUs (AMD EPYC, Intel Xeon).", "relaxations with a learned potential, and not DFT (168 atoms): 8 s on one shared H100.", "rough r²SCAN relaxations of a search, in our DFT code, 17 runs (168 atoms): 127 to 2,679 s each on 4 vCPUs (AMD EPYC, Intel Xeon).", "r²SCAN relaxation and single point, in our DFT code, 6 runs (168 atoms): 217 to 422 s each on 8 vCPUs (AMD EPYC).", "single points in HSE06, DD-PBE0, HISS, with the search for lower states, in our DFT code, 2 runs (168 atoms): 54 to 58 s each on one H200.", "HSE06 relaxation and single point, in our DFT code, 2 runs (168 atoms): 21 to 29 s each on one H200.", "r²SCAN force constants by finite differences, in our DFT code, 3 runs (168 atoms): 201 to 344 s each on 8 vCPUs (AMD EPYC).", "single points in HSE06, DD-PBE0, HISS, with the search for lower states, in our DFT code, 2 runs (168 atoms): 54 to 142 s each on one H100.", "HSE06 relaxation and single point, in our DFT code, 2 runs (168 atoms): 30 to 61 s each on one H100.", "the molecule O₂ in each method, in our DFT code (2 atoms): 46 s on one H200.", "the molecule H₂ in each method, in our DFT code (2 atoms): 46 s on one H200.", "single points in r²SCAN, HSE06, DD-PBE0, HISS, with the search for lower states, in our DFT code (168 atoms): 129 s on one H200.", "single points in HSE06, with the search for lower states, in our DFT code (168 atoms): 40 s on one H200."]}